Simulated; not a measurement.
{"formula": "Yb2RuB6", "space_group": "Pbam", "property": "Bader charges", "method": {"name": "r²SCAN, with Bader's analysis of the density", "program": "our DFT code", "known_error": "In our tests on over 100 crystals, our DFT code's and VASP's mean charges of an element differed by 0.01 e in the median, and by about 0.3 e at most, in perchlorates, where our DFT code's match a calculation with all the electrons."}, "notes": ["Sites are numbered by element in the order of the structure's list, and are given only where an element's atoms differ by 0.05 e or more.", "A Bader charge is not an oxidation state: in a salt it's usually smaller, and in an alloy it also counts how the atoms share the space.", "Our own script averages the atoms' charges, and gives any maximum of the density on a bond between two like atoms of a non-metal or metalloid to those atoms.", "Electrons between the atoms, as in an electride, count as an atom's unless the density has a maximum there.", "The values leave out spin–orbit coupling.", "The remaining notes are on the crystal's structure and ground state.", "r²SCAN binds trivalent Yb too weakly, by about 0.6 eV for each Yb atom beyond its usual error, and divalent YbCl₂ by 0.4, in our tests against measurement. It also puts Yb's filled 4f levels too high, which narrows the gap of a compound of divalent Yb or closes it.", "r²SCAN can give a metal moments that are too large, or that the real one lacks, and can choose the wrong order."], "caution": "The crystal's structure or ground state is in some doubt; see the notes after the results.", "structure": {"cell": {"a": 9.061, "b": 11.434, "c": 3.593}, "sites": [["Yb", "4g", 0.0577, 0.1303, 0], ["Yb", "4g", 0.1774, 0.4148, 0], ["Ru", "4g", 0.1381, 0.6797, 0], ["B", "4h", 0.0185, 0.2881, 0.5], ["B", "4h", 0.0536, 0.567, 0.5], ["B", "4h", 0.0998, 0.9722, 0.5], ["B", "4h", 0.1301, 0.815, 0.5], ["B", "4h", 0.2089, 0.2352, 0.5], ["B", "4h", 0.2509, 0.0812, 0.5]], "relaxed_in": "r²SCAN", "starting_structure": "a calculated one from the Materials Project"}, "values": {"mean_charges_e": {"Yb": 1.57, "Ru": 0.02, "B": -0.53}, "charges_of_unlike_sites_e": {"Yb1": 1.52, "Yb2": 1.62, "B1": -0.51, "B2": -0.44, "B3": -0.69, "B4": -0.49, "B5": -0.5, "B6": -0.53}, "mean_basin_volumes_Å3": {"Yb": 12.4, "Ru": 14.4, "B": 9.0}}, "ground_state": {"method": "r²SCAN", "program": "our DFT code", "energy_above_hull_meV_per_atom": 0, "magnetic_order": "antiferromagnetic", "kind_of_order_is_decided_in_this_method": false}, "notes_on_the_results": {"notes": ["The remaining notes are on the crystal's structure and ground state.", "The magnetic order is undecided, since the lowest states are too close to rank with confidence."]}, "run_times": {"this_property": ["Our DFT code, r²SCAN single point with Bader charges (72 atoms, 120 k-points, spin-polarised): 7.6 min on 16 vCPUs (AMD EPYC)."]}}